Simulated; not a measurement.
{"material": "amorphous In₁₄Sb₁₀Te₇₆", "nominal_atomic_percent": {"In": 14.0, "Sb": 10.0, "Te": 76.0}, "how_its_cells_were_made": "A learned potential (a NEP) cooled 6 melts of about 100 atoms (starting temperature 1200 K) at 0.7 K/ps, under 0.3 GPa, and another, PET-MAD, annealed them. VASP, in r²SCAN+rVV10 without spin, then relaxed each glass's atoms and volume at 0 K. The melts were cooled under a load, which was chosen to bring six trial glasses near their measured densities. So fast a quench leaves more disorder than a real glass has, and the composition may really crystallise or unmix.", "cell": "Number 5 of 6. One cell's values scatter about the glass's.", "atoms_in_the_cell": {"In": 14, "Sb": 10, "Te": 76}, "structure": {"method": "A learned potential's quench, last relaxed in r²SCAN+rVV10 by our DFT code.", "cubic_cell_side_angstrom": 15.285, "positions_angstrom": {"In": [[8.16, 12.28, 2.24], [13.43, 1.42, 7.63], [8.95, 4.99, 10.61], [2.05, 12.12, 4.15], [6.93, 10.53, 14.03], [14.09, 12.56, 9.47], [5.95, 1.96, 9.77], [10.41, 14.15, 13.44], [4.28, 3.86, 6.59], [11.88, 2.61, 0.46], [12.36, 13.04, 5.17], [8.58, 9.22, 10.51], [4.9, 10.17, 5.09], [10.8, 9.67, 4.62]], "Sb": [[13.1, 5.07, 9.36], [5.03, 2.81, 2.34], [3.65, 15.01, 7.43], [6.41, 6.92, 8.0], [12.76, 3.94, 4.05], [4.46, 9.33, 11.11], [0.69, 7.8, 0.69], [14.05, 6.19, 2.7], [6.65, 6.32, 0.64], [13.88, 1.26, 12.43]], "Te": [[3.28, 2.26, 4.54], [4.41, 6.36, 14.22], [11.09, 6.88, 1.0], [13.61, 8.82, 3.84], [7.32, 3.53, 15.25], [2.98, 9.71, 2.89], [8.94, 1.18, 12.61], [6.17, 4.53, 10.83], [12.17, 10.87, 10.95], [11.25, 15.14, 0.85], [0.56, 10.53, 10.63], [3.99, 0.98, 0.44], [14.4, 5.96, 7.02], [6.08, 9.8, 8.82], [7.08, 3.91, 7.02], [9.27, 7.69, 3.11], [10.1, 5.99, 5.19], [6.72, 8.1, 12.45], [10.25, 13.39, 7.34], [12.98, 12.93, 13.02], [4.92, 11.76, 12.52], [9.93, 2.5, 9.75], [8.45, 3.77, 4.47], [8.68, 10.9, 6.29], [4.99, 2.7, 13.71], [9.27, 11.89, 14.67], [12.14, 9.18, 14.68], [4.86, 6.25, 2.86], [11.93, 9.41, 7.28], [14.72, 2.85, 9.86], [4.06, 12.18, 0.75], [3.3, 13.8, 10.01], [3.37, 6.41, 7.61], [14.9, 3.45, 5.87], [9.9, 4.14, 1.73], [0.73, 2.4, 13.91], [11.0, 11.9, 2.91], [0.43, 6.73, 10.62], [2.5, 9.2, 14.2], [14.05, 6.92, 14.02], [10.98, 8.03, 12.19], [3.25, 2.23, 8.74], [2.83, 11.26, 6.7], [0.59, 11.29, 13.89], [6.75, 15.21, 7.98], [0.31, 0.25, 4.3], [12.08, 14.75, 9.29], [6.84, 1.0, 3.64], [0.53, 14.87, 7.07], [13.95, 11.28, 6.79], [9.47, 5.91, 13.23], [1.88, 8.33, 5.11], [11.74, 3.04, 13.02], [14.9, 13.09, 3.12], [13.9, 14.89, 15.07], [6.5, 13.32, 10.11], [0.62, 14.66, 10.28], [14.34, 10.18, 1.41], [3.03, 5.63, 10.28], [6.76, 12.36, 4.89], [12.39, 0.57, 4.87], [11.29, 3.61, 7.56], [2.79, 5.38, 1.07], [9.56, 11.85, 10.56], [6.51, 7.86, 5.3], [7.94, 15.02, 1.44], [9.39, 7.14, 8.75], [1.03, 5.05, 13.24], [0.46, 8.63, 8.58], [1.37, 5.83, 4.0], [4.09, 13.76, 3.02], [2.02, 13.59, 14.64], [9.68, 0.35, 5.8], [14.29, 3.01, 1.82], [6.58, 9.97, 1.48], [6.21, 0.23, 12.15]]}}, "density": {"method": "The volume that VASP's r²SCAN+rVV10 gave after the learned potential's quench.", "known_error": "It was about 4% under the measured density in 32 chalcogenide glasses and films.", "g_per_cm3": 5.82}, "thermal_conductivity": {"method": "Calculated by the harmonic theory of Allen and Feldman, in r²SCAN+rVV10 without spin, by our plane-wave PAW DFT code. That relaxed the cell's atoms again at its volume, to 0.003 eV/Å, and found its force constants by perturbation theory, at 300 eV and Γ. They were interpolated to 4×4×4 wavevectors, with the long-ranged forces of the Born charges. A mode's diffusivity sums its couplings to the others by the heat flux, and we gave that sum's delta function a Gaussian's standard deviation of 0.27 meV, which is four spacings of the lower half of the modes. The modes have Bose–Einstein statistics, and the structure is frozen at every temperature. Anharmonicity, the long free paths of sound waves, any electrons' heat and a film's interfaces are left out.", "known_error": "It usually reads low, and it failed its check on changes. For about 35 chalcogenide glasses and films at room temperature, it gave a median of about 0.75 of the measured value, and 0.6 to 1.15 for eight in ten. Most bulk selenides read about 0.7, as did Ge₂Sb₂Te₅, the best-measured film, while one laboratory's films and two Te-rich glasses mostly read high. It followed the changes among bulk Ge–Ga–Se glasses, but among like tellurides it did worse than assuming none. Other temperatures are unchecked, and many such glasses soften or crystallise below 600 K.", "at_300_k_w_per_m_k": 0.143, "along_x_y_and_z_at_300_k_w_per_m_k": [0.149, 0.141, 0.14], "by_temperature_w_per_m_k": {"100 K": 0.134, "150 K": 0.14, "200 K": 0.142, "250 K": 0.143, "300 K": 0.143, "400 K": 0.144, "500 K": 0.144, "600 K": 0.144}}, "dielectric_response": {"method": "Perturbation theory in r²SCAN+rVV10 by our DFT code, on one shifted k-point, with the ions' part from the harmonic modes at Γ. One soft mode can dominate that part in a cell.", "known_error": "These weren't checked against measurements, and defect levels in a quenched cell's gap can inflate them. In 99 chalcogenide cells the electronic constant was a median 6% above that of a method in VASP, and the static one 9%. In this cell, the program warned that the k-points may be too few for this response.", "electronic_dielectric_constant": 17.5, "static_dielectric_constant": 43.4, "mean_born_charges_e": {"In": 3.2, "Sb": 3.01, "Te": -0.99}}, "run_times": ["r²SCAN+rVV10 relaxation, perturbation theory with a field and Allen–Feldman sums in our DFT code (100 atoms): 3,275 s on 16 vCPUs (AMD EPYC)."]}